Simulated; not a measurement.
{"formula": "Li2FeV(P2O7)2", "space_group": "P1", "property": "magnetic ground state among collinear orders", "method": {"name": "r²SCAN+U (U = 2.5 eV on Fe and 1 eV on V)", "program": "dft", "known_error": "On oxides and halides with a U in our tests, it told rightly whether a magnet has a net moment or is an antiferromagnet in 158 of 184, missed measured ordered moments by 0.3 μB on average, and gave an order to 10 of 11 that really have none. Its competing phases and elements may have used any of our builds. Put on one zero, their energies agreed within 0.13 meV per atom in nine of ten, but about one magnetic run in fifty ended in another state."}, "notes": ["The moments are spins alone, and a site's is that within a sphere whose radius is about 0.4 of its atom's shortest bond.", "A label such as O3 counts that element's sites, in the structure's order.", "In our tests on oxides, the gap in r²SCAN with a U missed measured ones by 0.5 eV on average, and was about as often too wide as too narrow."], "caution": "Some of these results are doubtful; see the notes after them.", "structure": {"cell": {"a": 4.828, "b": 6.983, "c": 8.13, "alpha": 89.52, "beta": 89.78, "gamma": 70.92}, "sites": [["Li", "1a", 0, 0, 0], ["Li", "1a", 0.35, 0.6641, 0.5005], ["Fe", "1a", 0.3926, 0.5977, 0.1403], ["V", "1a", 0.9603, 0.0594, 0.6397], ["P", "1a", 0.3881, 0.2467, 0.4244], ["P", "1a", 0.5777, 0.8072, 0.8207], ["P", "1a", 0.773, 0.8549, 0.3187], ["P", "1a", 0.9683, 0.4143, 0.9258], ["O", "1a", 0.0414, 0.2129, 0.8394], ["O", "1a", 0.1226, 0.1858, 0.4639], ["O", "1a", 0.2367, 0.4716, 0.9643], ["O", "1a", 0.309, 0.4511, 0.3375], ["O", "1a", 0.363, 0.8503, 0.6777], ["O", "1a", 0.4227, 0.8216, 0.9855], ["O", "1a", 0.5666, 0.7312, 0.32], ["O", "1a", 0.5733, 0.2452, 0.576], ["O", "1a", 0.5798, 0.0888, 0.2916], ["O", "1a", 0.7823, 0.4195, 0.0784], ["O", "1a", 0.7752, 0.5766, 0.7934], ["O", "1a", 0.7811, 0.934, 0.8182], ["O", "1a", 0.9294, 0.8401, 0.4826], ["O", "1a", 0.9837, 0.8118, 0.174]], "relaxed_in": "r²SCAN+U (U = 2.5 eV on Fe and 1 eV on V)", "starting_structure": "a calculated one from the Materials Project"}, "values": {"magnetic_order": "ferrimagnetic", "kind_of_order_is_decided_in_this_method": false, "net_moment_μB_per_formula_unit": 3.0, "magnetisation_T": 0.13, "site_moments_μB": {"Fe": 4.05, "V": -1.55, "O3": 0.08, "O4": 0.07, "O6": 0.06, "O7": 0.06, "O10": 0.09, "O14": 0.05}, "list_of_orders": [{"order": "the ground state's order (spins opposed in none of the Fe–Fe pairs at 4.83 Å, all of the Fe–V pairs at 5.17 Å, all at 5.20 Å and all at 5.59 Å)", "energy_meV_per_magnetic_atom": -3.0}, {"order": "spins opposed in none of the Fe–Fe pairs at 4.83 Å, none of the Fe–V pairs at 5.17 Å, all at 5.20 Å and none at 5.59 Å", "energy_meV_per_magnetic_atom": -2.7}, {"order": "spins opposed in all of the Fe–Fe pairs at 4.83 Å, all of the Fe–V pairs at 5.17 Å, none at 5.20 Å and none at 5.59 Å", "energy_meV_per_magnetic_atom": -2.5}, {"order": "parallel spins", "energy_meV_per_magnetic_atom": 0}]}, "ground_state": {"method": "r²SCAN+U", "program": "dft", "energy_above_hull_meV_per_atom": 0}, "notes_on_the_results": {"notes": ["By their coarse meshes of k-points, the list's energies can be several meV off.", "The magnetic order is undecided, since the lowest states are too close to rank with confidence. One of them has opposed spins and no net moment, and the values are for another. Spins are parallel out to 4.83 Å, and opposed in all of the Fe–V pairs at 5.17 Å and in all at 5.20 Å.", "This is the lowest state found from 17 collinear starts. The list's distances and energies, per Fe or V atom, are from rougher runs with fewer k-points, on the structure relaxed from parallel spins. With the full k-points, and relaxed only where that promised a gain, this state lies 3.0 meV per Fe or V atom below parallel spins. Relaxing this order promised next to no gain, so its structure is the one to which the parallel start relaxed. The list leaves out further states, from −2.4 up.", "The electrons with a U may settle in several states, and this is the lowest that a search found in this cell."]}}